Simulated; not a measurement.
{"formula": "C3H6N10O", "space_group": "P2_1/c", "property": "relaxed structure and formation energy", "method": {"name": "r²SCAN+rVV10", "program": "dft", "known_error": "On molecular and organic crystals with hydrogen in our tests, none with a Hubbard U, it put 14 formation energies 0.1 eV per atom below their measured enthalpies, and made volumes 5% too small, on average. Its competing phases and elements may have used any of our builds. Put on one zero, their energies agreed within 0.13 meV per atom in nine of ten, but about one magnetic run in fifty ended in another state."}, "notes": ["The hull is built from a list of measured and predicted phases of these elements, in the same method. Most of those were relaxed by a learned potential and then loosely by DFT, which in a few left the potential's cell as it was.", "The formation energy leaves out zero-point energy, which matters with so much hydrogen, and in our tests those of compounds rich in N–H bonds lay 0.06 to 0.19 eV per atom below their measured enthalpies.", "The cohesive energy is relative to free atoms, and not to free molecules.", "An organic compound can lie far above the hull and still keep, since its bonds change only over high barriers.", "The groups are judged by their atoms' distances, and leave out bonds to metals.", "A label such as C1 counts that element's sites, in the structure's order.", "The formation energy is relative to graphite, H₂ molecules, O₂ molecules and N₂ molecules.", "Our list of phases has no other structure of this formula, so none was compared."], "caution": "Some of these results are doubtful; see the notes after them.", "values": {"formation_energy_eV_per_atom": 0.056, "energy_above_hull_meV_per_atom": 357, "cohesive_energy_eV_per_atom": 4.34, "band_gap_eV": 1.09, "gap_is_direct": false, "least_direct_gap_eV": 1.28, "density_g_per_cm3": 1.72, "volume_Å3_per_atom": 9.59, "magnetic_order": "none", "covalent_groups_of_non_metals_per_formula_unit": {"C3H2N9O": 1, "NH4": 1}, "dimensions_of_bonding": 0, "is_polar": false, "nearest_neighbours_Å": {"H–N": 1.02, "O–N": 1.27, "N–N": 1.29, "C–N": 1.33}, "neighbours": {"C1, C2 and C3": "3 N at 1.33 to 1.41 Å", "H1": "1 N at 1.03 Å, facing 1 N at 2.02 Å (N–H···N 160°)", "H2": "1 N at 1.05 Å, facing 1 O at 1.74 Å (N–H···O 172°)", "H3": "1 N at 1.03 Å, facing 1 O at 1.89 Å (N–H···O 153°)", "H4, H5 and H6": "1 N at 1.02 to 1.03 Å, facing 1 N at 1.92 to 1.97 Å (N–H···N 170 to 179°)", "O": "1 N at 1.27 Å", "N1, N2, N5, N6, N7 and N8": "1 N at 1.29 to 1.35 Å and 1 C at 1.33 to 1.41 Å (N–N–C 107 to 120°)", "N3": "1 N at 1.35 Å and 2 C at 1.35 and 1.37 Å", "N4": "1 O at 1.27 Å and 1 N at 1.30 Å (O–N–N 112°)", "N9": "2 H at 1.02 Å (122° apart) and 1 C at 1.33 Å", "N10": "4 H (3 at 1.03 and 1 at 1.05 Å)"}, "lowest_mixture_of_other_formulas": [{"formula": "C3H6N6", "space_group": "P2_1/c", "share_of_atoms": 0.375, "formation_energy_eV_per_atom": -0.23}, {"formula": "N2", "space_group": "P4_2/mnm", "share_of_atoms": 0.3, "formation_energy_eV_per_atom": -0.047, "structure_is_from": "the Materials Project"}, {"formula": "NH4CH2O2N", "space_group": "Ibam", "share_of_atoms": 0.275, "formation_energy_eV_per_atom": -0.731, "structure_is_from": "the Materials Project"}, {"formula": "C", "share_of_atoms": 0.05}], "energy_above_that_mixture_meV_per_atom": 357}, "measured": ["Measured at an unlisted temperature: a = 3.937 Å, b = 6.066 Å, c = 33.932 Å and β = 94.11° (Hu et al., ACS Applied Energy Materials, 2020; COD 4517676). The relaxed volume is 5.1% smaller. In the measured cell, the relaxed fractional coordinates put every atom but H within 0.13 Å of its measured place, and every H within 0.24 Å. A measured place of H is often rough, above all where it was found with X-rays, which hardly see H and put it too near the atom that it is bonded to.", "Measured: volume 10.10 Å³/atom (293 K, diffraction)."], "structure": {"cell": {"a": 3.745, "b": 6.082, "c": 33.763, "beta": 94.14}, "sites": [["C", "4e", 0.0204, 0.1889, 0.4159], ["C", "4e", 0.0436, 0.2022, 0.8549], ["C", "4e", 0.3504, 0.0233, 0.0627], ["H", "4e", 0.3095, 0.2036, 0.1862], ["H", "4e", 0.3255, 0.106, 0.7227], ["H", "4e", 0.3188, 0.7624, 0.7847], ["H", "4e", 0.3729, 0.6917, 0.9334], ["H", "4e", 0.3984, 0.6778, 0.4809], ["H", "4e", 0.4367, 0.5668, 0.8187], ["O", "4e", 0.0941, 0.016, 0.7624], ["N", "4e", 0.0008, 0.5659, 0.677], ["N", "4e", 0.0604, 0.6931, 0.0461], ["N", "4e", 0.0855, 0.6472, 0.6101], ["N", "4e", 0.1211, 0.1498, 0.7913], ["N", "4e", 0.207, 0.038, 0.3977], ["N", "4e", 0.2209, 0.1046, 0.36], ["N", "4e", 0.2439, 0.6422, 0.5351], ["N", "4e", 0.283, 0.0282, 0.1008], ["N", "4e", 0.4605, 0.6842, 0.452], ["N", "4e", 0.4696, 0.1797, 0.7009]], "relaxed_in": "r²SCAN+rVV10", "before_relaxation": {"source": "a measured one from the Crystallography Open Database", "space_group": "P2_1/c", "cell": {"a": 3.937, "b": 6.066, "c": 33.932, "beta": 94.11}, "sites": [["C", "4e", 0.0123, 0.2, 0.4155], ["C", "4e", 0.0424, 0.1891, 0.8551], ["C", "4e", 0.3604, 0.0291, 0.0642], ["H", "4e", 0.3356, 0.238, 0.1876], ["H", "4e", 0.342, 0.092, 0.72], ["H", "4e", 0.354, 0.731, 0.786], ["H", "4e", 0.368, 0.7105, 0.9356], ["H", "4e", 0.401, 0.6783, 0.4748], ["H", "4e", 0.4574, 0.557, 0.8154], ["O", "4e", 0.0931, 0.003, 0.763], ["N", "4e", 0.0031, 0.5498, 0.6769], ["N", "4e", 0.0723, 0.7019, 0.0465], ["N", "4e", 0.0903, 0.6378, 0.6104], ["N", "4e", 0.1189, 0.1336, 0.7924], ["N", "4e", 0.1996, 0.0534, 0.3981], ["N", "4e", 0.2189, 0.1221, 0.3601], ["N", "4e", 0.2554, 0.6358, 0.5361], ["N", "4e", 0.2903, 0.0374, 0.1014], ["N", "4e", 0.447, 0.6837, 0.4504], ["N", "4e", 0.4659, 0.1591, 0.7015]]}}, "notes_on_the_results": {"notes": ["DFT reaches this structure both by itself and after a learned potential has taken the relaxation's first steps. No distortion of lower symmetry was looked for, except any that an order of spins or orbitals brings, so the crystal may be unstable against one.", "Its volume ends 5% smaller than in the measured structure from which it began. The calculation leaves out thermal and zero-point expansion.", "The strongest bonds, judged by their lengths, form separate C₃H₂ON₉ and NH₄ groups, and the shortest contact between those is H–O at 1.74 Å. Between atoms other than H it is O–N at 2.78 Å.", "No moments survive from a start with parallel spins.", "The band gap is indirect, from the zone-boundary point k = (0.5, 0, 0) to the zone-boundary point k = (0, 0.5, 0). The least direct gap lies at a point near k = (0.02, 0.37, −0.19). Here k is in the reciprocal axes of the conventional cell.", "In our tests on crystals of molecules, so narrow a gap in r²SCAN+rVV10 was typically 25 to 40% narrower than HSE06's, which may itself be too narrow."]}, "run_times": {"relaxation_and_ground_state": ["The learned potential PET-MAD, first guess at the structure, which DFT may not use (80 atoms): 65 s on 4 vCPUs (AMD EPYC).", "r²SCAN+rVV10 single point, 2 runs (80 atoms, 20 k-points, spin-polarised): 23 to 31 s each on 16 vCPUs (Intel Xeon).", "r²SCAN+rVV10 relaxation, 4 runs (80 atoms): from 29 s (18 k-points, 9 steps) to 83 s (18 k-points, 13 steps) on 16 vCPUs, summing to 3.5 min.", "r²SCAN+rVV10 single point with band energies, 2 runs (80 atoms, 20 k-points): 30 s (bands at 50 k-points) and 54 s (bands at 41 k-points) on 16 vCPUs (Intel Xeon).", "Together these used 96 vCPU-minutes."]}}